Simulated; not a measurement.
{"formula": "ScRh3Zn2", "space_group": "P-3m1", "property": "plasma frequency and Fermi velocity", "method": {"name": "r²SCAN", "program": "The DFT code and BoltzTraP2 26.3.1", "known_error": "In our tests on 28 metals, its plasma frequencies missed the measured ones by 13% in the median and were mostly too high, most of all in the magnets Fe and FeSn, at 1.7 and 2.6 times the measured."}, "notes": ["BoltzTraP2 interpolated the bands from 2234 irreducible k-points. The sums over the Fermi surface are at 300 K, without spin–orbit coupling. The plasma frequency is Drude's, unscreened. All electrons are taken to have one mean free path λ, which isn't calculated. Correlations that make electrons heavier are left out."], "caution": "The crystal's structure or ground state is in some doubt; see the notes after the results.", "values": {"plasma_frequency_eV": 4.42, "rms_fermi_velocity_1e5_m_per_s": 5.21, "resistivity_times_mean_free_path_1e-16_ohm_m2": 13.7, "lowest_plasma_frequency_eV": 3.82, "highest_plasma_frequency_eV": 4.69, "resistivity_times_mean_free_path_along_best_axis_1e-16_ohm_m2": 12.3, "resistivity_times_mean_free_path_along_worst_axis_1e-16_ohm_m2": 17.8}, "structure": {"cell": {"a": 4.323, "c": 10.571}, "sites": [["Sc", "2d", "1/3", "2/3", 0.1707], ["Rh", "2c", 0, 0, 0.2569], ["Rh", "2d", "1/3", "2/3", 0.4222], ["Rh", "2d", "1/3", "2/3", 0.9167], ["Zn", "1a", 0, 0, 0], ["Zn", "1b", 0, 0, 0.5], ["Zn", "2d", "1/3", "2/3", 0.6646]], "relaxed_in": "r²SCAN", "starting_structure": "a calculated one from the Alexandria database"}, "ground_state": {"method": "r²SCAN", "program": "dft", "energy_above_hull_meV_per_atom": 14, "magnetic_order": "none"}, "notes_on_the_results": {"notes": ["The plasma frequency is 4.69 eV in the ab plane and 3.82 along c, with a root mean square of 4.42. On their own k-mesh, these sums have 0.39 states per eV and atom at the Fermi level.", "The resistivity times λ is 12.3 × 10⁻¹⁶ Ω m² in the ab plane and 17.8 along c, with a harmonic mean of 13.7.", "The remaining notes are on the crystal's structure and ground state.", "The crystal lies 14 meV per atom above another structure of this formula, one from OQMD in space group P-3m1 too but with its atoms arranged differently."]}, "run_times": {"this_property": ["r²SCAN single point with band energies (12 atoms, 243 k-points, bands at 68 k-points): 38 s on 4 vCPUs (Intel Xeon).", "r²SCAN single point with band energies, 9 runs (12 atoms, 243 k-points): from 6 s (bands at 119 k-points) to 78 s (bands at 1,117 k-points) on 16 vCPUs, summing to 4.1 min.", "BoltzTraP2, band interpolation and Boltzmann transport, 5 runs (12 atoms, 6 bands): from 4 s (68 irreducible k-points) to 32 s (2,234 irreducible k-points) on 4 vCPUs (AMD EPYC), summing to 56 s.", "Together these used 72 vCPU-minutes."]}}